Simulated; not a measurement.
{"formula": "MgF2", "space_group": "P4_2/mnm", "property": "relaxed structure and ground state", "method": {"name": "PBEsol", "program": "VASP 6.6.1", "in_general": "The crystal is relaxed with density functional theory in VASP, a plane-wave PAW code, using PBEsol, a GGA functional, with spin. DFT starts from a learned potential's guess (PET-MAD or PET-OMat) where that lies near the starting structure, and from the starting structure too where the guess goes far. A few collinear magnetic orders are tried wherever a moment survives, and the relaxation keeps the starting symmetry unless such an order lowers it. All this is at 0 K, for perfectly ordered crystals, without zero-point energy, spin–orbit coupling, a Hubbard U or long-range dispersion forces. VASP gives the energies, forces and stresses, and our own optimiser moves the atoms and the cell, with the stress corrected for the finite cutoff."}, "structure": {"cell": {"a": 4.641, "c": 3.063}, "sites": [["Mg", "2a", 0, 0, 0], ["F", "4f", 0.3034, 0.3034, 0]], "relaxed_in": "PBEsol", "starting_structure": "a measured one from the Crystallography Open Database", "before_relaxation": {"space_group": "P4_2/mnm", "cell": {"a": 4.625, "c": 3.052}, "sites": [["Mg", "2a", 0, 0, 0], ["F", "4f", 0.303, 0.303, 0]]}}, "values": {"volume_Å3_per_atom": 11.0, "density_g_per_cm3": 3.14, "formation_energy_eV_per_atom": -3.534, "band_gap_eV": 6.86, "least_direct_gap_eV": 6.86, "magnetic_order": "none"}, "measured": ["Measured at an unlisted temperature: a = 4.625 Å and c = 3.052 Å (Baur, Acta Crystallographica, 1956; COD 9007434). The relaxed volume is 1.1% larger. In the measured cell, the relaxed fractional coordinates put every atom within 0.01 Å of its measured place."], "notes_on_the_results": {"notes": ["Relaxed MgF₂: space group P4_2/mnm, 6 atoms in the primitive cell, 11.00 Å³ per atom, 3.14 g/cm³", "Neighbours: Mg has 6 F (2 at 1.99 and 4 at 2.00 Å) [MgF₆ octahedron, angles 80 to 100°]. F has 3 Mg (1 at 1.99 and 2 at 2.00 Å). The shortest Mg–Mg distance is 3.06 Å.", "Formation energy: −3.534 eV per atom, from hcp Mg (space group P6_3/mmc) and F₂ molecules.", "Magnetism: no moments survive from a start with parallel spins.", "Band gap (PBEsol): 6.86 eV, direct, at Γ."]}, "run_times": {"this_calculation": ["VASP, PBEsol single point, 2 runs (6 atoms): 12 s (72 k-points, spin-polarised, light settings) and 18 s (300 k-points) on 16 vCPUs (AMD EPYC).", "The learned potential PET-OMat, finite-difference Hessian to precondition DFT's relaxation (6 atoms): 8 s on 4 vCPUs (Intel Xeon).", "VASP, PBEsol relaxation (6 atoms, 72 k-points, 3 steps): 25 s on 16 vCPUs (AMD EPYC).", "VASP, PBEsol single point with band energies (6 atoms, 128 k-points, bands at 111 k-points): 17 s on 16 vCPUs (Intel Xeon).", "Together these used 20 vCPU-minutes."]}}